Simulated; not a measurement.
{"formula": "Na3BP2", "space_group": "P2_1/c", "property": "self-trapping of a carrier as a small polaron", "of": {"carrier": "hole"}, "method": {"name": "r²SCAN supercell at one k-point, searched from several distortions in PBEsol, with the carrier's self-interaction avoided by taking its energy from an orbital of the distorted, neutral cell and its forces from a run with a twentieth of it, and corrected for the cell's size", "program": "VASP 6.6.1, with our DFT code for the permittivities, and pydefect 0.10.1 for the correction", "known_error": "In 34 cases in oxides and halides, of which only three were free holes, it agreed with measurement on whether a carrier traps itself."}, "notes": ["A starting distortion around a single atom was calculated for P, and for no other element.", "Only a few of the crystal's bonds and sites were distorted, so a trap elsewhere isn't ruled out.", "The remaining notes are on the crystal's structure and ground state.", "The gap in r²SCAN is typically 20 to 30% too narrow, by our tests."], "caution": "Some of these results are doubtful; see the notes after them.", "structure": {"cell": {"a": 6.97, "b": 9.227, "c": 9.112, "beta": 110.91}, "sites": [["Na", "4e", 0.2226, 0.0258, 0.3898], ["Na", "4e", 0.2417, 0.0676, 0.9761], ["Na", "4e", 0.2628, 0.7144, 0.1823], ["B", "4e", 0.226, 0.1715, 0.6821], ["P", "4e", 0.002, 0.7241, 0.3644], ["P", "4e", 0.4475, 0.0605, 0.732]], "relaxed_in": "r²SCAN", "starting_structure": "a measured one from the Crystallography Open Database"}, "values": {"trapping_energy_eV": 0.0}, "ground_state": {"method": "r²SCAN", "program": "our DFT code", "energy_above_hull_meV_per_atom": 6, "magnetic_order": "none"}, "notes_on_the_results": {"notes": ["The supercell has 72 atoms, and its images lie 11.6 Å apart. In that cell, at one mean-value k-point, away from Γ, VASP relaxed two starting distortions with PBEsol, and then with r²SCAN the lowest that stayed localised. In r²SCAN, at that k-point, the undistorted cell's highest filled orbital is 95% on P, counting only what lies within spheres about the atoms.", "No self-trapped hole was found. Held on and around one P (one with 1 B and 6 Na neighbours), it costs 0.03 eV more than a free hole at the valence-band top, and is on the verge of spreading out. So the trapping energy is given as 0, though that cost is within this method's error. A large polaron, wider than the cell, isn't ruled out.", "The remaining notes are on the crystal's structure and ground state.", "An estimate puts this formula's other structure higher. It rests on a stored DFT result in our DFT code's r²SCAN+rVV10, shifted by a fit to the scale of our DFT code's r²SCAN. Only the shift depends on a structure that a learned potential relaxed."]}, "run_times": {"this_property": ["Our DFT code, r²SCAN single point (24 atoms, 20 k-points): 23 s on 4 vCPUs (AMD EPYC 7R43).", "Our DFT code, r²SCAN DFPT Γ-point phonons, permittivity and Born charges with their ground state (24 atoms, 24 k-points, further k-points of its own for the field's response): 60 s on 16 vCPUs (AMD EPYC).", "pydefect, finite-size charge corrections, 3 runs: 2 to 4 s each on 4 vCPUs (AMD EPYC), summing to 9 s."]}}